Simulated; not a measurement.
{"material": "amorphous SiO₂/largely crystalline HfO₂ with an oxide layer of 75% Na and 25% Ta", "family": "dipole layers between amorphous silica and largely crystalline hafnia", "design": {"dopant": "Na", "codopant": "Ta", "share": 25}, "added_cations_1e14_per_cm2": {"Na": 5.44, "Ta": 1.81}, "method": "Learned potentials made this structure. NEP89 quenched the two films, and PET-MAD relaxed them, and then, with every mass set to 25 u, melted the middle of the stack at 5000 K, held it at 3200 K for 4.5 ps, cooled it to 1400 K in 9 ps and then to 100 K, and relaxed it. r²SCAN at 500 eV (PAW, Γ point, dipole correction) then relaxed it for up to 12 steps, towards 0.12 eV/Å. Atoms tagged 0 stayed where the potentials put them, and those tagged 2 moved as one body. The undoped stacks' and crystalline oxides' values were calculated beforehand in the DFT code, with the same PAW files. A threshold shift is the vacuum step of a blank, which is the same stack with a layer of HfO₂, less this stack's.", "check_against_measurements": "This method missed its check: for six elements, differences between mean shifts were 0.32 V off, where 0.25 was allowed and predicting no change gives 0.44. That supports a large change's direction, and not its size. The other quantities are unchecked. No measured shift was compared for Na.", "limits": "There is no silicon channel, gate metal or fixed charge, and the layer was put at the interface by hand. The potentials have no explicit long-range electrostatics. PET-MAD's energies favour large dipoles more than r²SCAN's do, so it probably exaggerates differences between layers. The slab's free faces can set its gap. The melt's height is fixed by an assumed volume for each oxide, which the added thickness mostly repeats.", "note": "This is one small glass. Its step scatters from glass to glass by 0.6 to 1.2 V, depending on the layer, so only the mean of many is a prediction. A state's shares are as the DFT code divides it among the atoms, and another division would give other shares.", "zero_of_the_shifts": "The blank only adds HfO₂ to HfO₂, which should shift nothing, yet its vacuum step lies 0.26 ± 0.05 V from that of the stack with no layer, for an unknown cause. So the zero of these shifts is unsure by about that much, and those from the blank were mostly more negative than the measured ones.", "threshold_shift_of_all_cells_V": {"mean": -1.334, "standard_error": 0.088, "cells": 127, "mean_from_the_stack_with_no_layer": -1.066}, "r2SCAN": {"vacuum_step_hafnia_less_silica_eV": 2.138, "slab_gap_eV": 1.661, "highest_filled_state_shares": {"O": 0.95, "Si": 0.01, "Hf": 0.04, "Ta": 0.0, "Na": 0.01}, "lowest_empty_state_shares": {"O": 0.63, "Si": 0.37, "Hf": 0.0, "Ta": 0.0, "Na": 0.0}, "threshold_shift_V": -3.746, "largest_force_left_eV_per_angstrom": 1.217, "dopants": {"Na": {"effective_coordination_number": 3.92, "oxygen_bond_angstrom": 2.403, "share_of_its_oxygens_on_Si": 0.24, "share_of_its_oxygens_on_Hf": 0.88}, "Ta": {"effective_coordination_number": 4.27, "oxygen_bond_angstrom": 1.882, "share_of_its_oxygens_on_Si": 0.44, "share_of_its_oxygens_on_Hf": 0.44}}, "Si_O_Si_bridges": 41, "oxygens_on_one_Si": 13, "O_O_bonds": 0}, "structure_from_the_learned_potentials": {"cell_angstrom": [10.5, 10.5, 29.0], "elements": "O O O Si O Si O Si O O O Si Si O Si O Si O O Si O O O Si Si O O O Si Si O Si O Si O Si O Si O Si O O Si O Si O O O O Si O O O O O O O O O O Si O Si O Si O O O O O Si O Hf Hf O Hf O O O O O O Hf O Hf Hf O Hf O Hf O O O O O Hf Hf Hf O O Hf O Hf O O O O Hf Hf O O O Hf O O O Hf O O Hf O O O Hf O O O O O O Hf O Hf O O O Hf O O Hf O O Hf O Ta O O O O Ta O O O O Na Na Na Na Na Na", "tags": "1110100110100011111010010000001110010101011001001011010100111100100011102221121221221211112211121112121211212121221211222122212121112122121212211111111111111111", "positions_angstrom": [[2.728, 5.936, 10.23], [0.154, 3.602, 16.089], [4.577, 0.233, 10.043], [3.048, 6.274, 8.708], [6.534, 5.221, 12.44], [3.704, 4.766, 6.243], [3.866, 1.414, 7.753], [4.905, 8.221, 13.024], [2.619, 0.862, 11.93], [5.513, 8.206, 5.628], [4.88, 4.399, 14.524], [8.765, 9.824, 6.561], [5.03, 0.634, 8.57], [2.208, 0.648, 5.804], [3.378, 10.234, 11.095], [6.312, 8.083, 12.249], [5.577, 8.072, 8.746], [6.975, 0.162, 11.577], [8.551, 1.568, 10.067], [8.962, 6.721, 6.752], [4.192, 4.419, 11.914], [8.94, 5.704, 8.031], [10.147, 10.12, 5.716], [2.787, 4.647, 11.215], [7.987, 1.631, 8.547], [7.657, 6.452, 5.781], [0.04, 3.918, 9.189], [5.44, 9.821, 7.678], [5.764, 9.775, 6.071], [8.961, 4.293, 8.828], [3.92, 9.022, 12.0], [7.133, 9.075, 11.334], [1.061, 1.428, 9.217], [3.611, 1.467, 6.153], [2.461, 5.691, 5.64], [5.028, 5.139, 13.146], [8.666, 0.412, 7.75], [8.085, 1.383, 11.64], [1.766, 6.825, 7.886], [1.081, 10.319, 9.321], [6.324, 6.992, 7.825], [9.069, 4.885, 12.533], [0.774, 2.103, 15.914], [6.371, 1.542, 8.62], [6.106, 6.777, 6.22], [9.186, 1.013, 12.731], [8.414, 3.063, 7.898], [5.112, 5.533, 5.817], [2.351, 9.615, 10.008], [1.471, 6.856, 6.278], [6.546, 8.709, 9.807], [10.331, 9.739, 10.154], [4.819, 0.511, 5.476], [0.256, 7.306, 11.436], [8.879, 8.308, 7.157], [8.041, 4.521, 10.165], [3.632, 4.993, 7.863], [3.628, 3.132, 5.83], [4.432, 6.691, 13.266], [0.329, 2.572, 11.487], [10.221, 8.864, 11.517], [8.633, 8.612, 11.59], [1.202, 9.896, 6.223], [1.726, 8.403, 5.743], [7.708, 4.352, 11.768], [1.096, 9.805, 7.827], [4.09, 7.516, 8.906], [7.354, 10.024, 5.744], [7.378, 2.791, 12.054], [2.41, 3.419, 10.24], [0.918, 2.821, 10.029], [10.402, 6.494, 6.01], [4.123, 9.403, 23.09], [9.38, 9.398, 23.102], [5.27, 0.65, 23.524], [2.871, 9.334, 19.362], [1.39, 2.018, 14.404], [0.344, 2.398, 21.705], [1.521, 9.226, 17.84], [5.595, 5.902, 21.705], [5.266, 4.153, 23.519], [7.127, 4.136, 19.881], [4.119, 5.9, 23.089], [8.126, 2.398, 21.519], [5.855, 0.863, 18.168], [1.461, 0.65, 21.987], [7.46, 2.139, 17.831], [0.77, 1.129, 12.777], [9.587, 4.369, 19.439], [2.979, 5.968, 19.351], [0.346, 9.4, 21.707], [8.121, 5.902, 21.518], [1.794, 0.624, 19.698], [9.344, 0.524, 19.516], [1.834, 4.22, 19.847], [1.456, 7.649, 21.983], [8.62, 2.532, 19.446], [2.611, 2.476, 18.888], [9.371, 7.619, 19.752], [2.83, 0.655, 23.463], [0.232, 7.66, 18.32], [0.023, 7.645, 23.517], [5.641, 7.403, 18.176], [5.265, 7.651, 23.52], [6.873, 7.598, 19.889], [4.499, 7.84, 16.564], [8.084, 0.651, 23.48], [8.225, 5.868, 19.349], [4.12, 2.4, 23.092], [6.675, 9.336, 17.91], [2.869, 5.897, 21.5], [9.496, 9.207, 17.719], [1.457, 4.148, 21.985], [2.874, 9.411, 21.502], [2.502, 3.888, 17.51], [5.601, 9.403, 21.71], [0.252, 0.388, 18.032], [5.472, 0.762, 16.094], [2.826, 4.152, 23.458], [9.378, 2.396, 23.102], [0.341, 5.897, 21.702], [1.612, 7.667, 19.9], [8.08, 7.651, 23.475], [6.711, 4.151, 22.001], [0.023, 4.147, 23.52], [5.227, 9.093, 14.313], [2.873, 2.398, 21.501], [10.137, 0.925, 16.102], [2.827, 7.652, 23.452], [6.817, 0.524, 19.92], [8.131, 9.336, 19.36], [7.101, 6.114, 17.675], [9.375, 5.896, 23.101], [1.703, 6.262, 17.81], [8.08, 4.15, 23.475], [8.13, 9.408, 21.519], [0.523, 4.448, 17.893], [0.027, 0.647, 23.522], [4.12, 7.764, 19.536], [6.715, 0.652, 22.004], [4.542, 2.255, 18.748], [5.6, 2.4, 21.711], [6.71, 7.651, 22.002], [2.773, 9.977, 15.231], [4.359, 9.655, 15.961], [0.034, 6.7, 14.304], [0.486, 9.571, 12.735], [4.573, 5.622, 18.326], [4.113, 10.13, 18.016], [0.121, 5.932, 12.703], [9.71, 6.064, 17.6], [1.873, 1.514, 17.032], [0.075, 2.43, 18.521], [1.689, 4.941, 12.406], [8.512, 5.944, 15.764], [7.893, 1.06, 15.666], [5.94, 3.993, 17.95], [0.832, 8.946, 15.008], [3.595, 5.605, 16.141], [3.848, 2.373, 15.051]]}, "structure_after_r2SCAN": {"cell_angstrom": [10.5, 10.5, 29.0], "elements": "O O O Si O Si O Si O O O Si Si O Si O Si O O Si O O O Si Si O O O Si Si O Si O Si O Si O Si O Si O O Si O Si O O O O Si O O O O O O O O O O Si O Si O Si O O O O O Si O Hf Hf O Hf O O O O O O Hf O Hf Hf O Hf O Hf O O O O O Hf Hf Hf O O Hf O Hf O O O O Hf Hf O O O Hf O O O Hf O O Hf O O O Hf O O O O O O Hf O Hf O O O Hf O O Hf O O Hf O Ta O O O O Ta O O O O Na Na Na Na Na Na", "tags": "1110100110100011111010010000001110010101011001001011010100111100100011102221121221221211112211121112121211212121221211222122212121112122121212211111111111111111", "positions_angstrom": [[2.768, 5.872, 10.214], [-0.984, 3.698, 15.642], [4.545, 0.217, 10.012], [3.048, 6.274, 8.708], [6.513, 5.157, 12.463], [3.704, 4.766, 6.243], [3.866, 1.414, 7.753], [4.726, 8.221, 12.981], [2.654, 0.881, 11.938], [5.513, 8.206, 5.628], [4.744, 4.505, 14.503], [8.765, 9.824, 6.561], [5.03, 0.634, 8.57], [2.208, 0.648, 5.804], [3.327, 10.246, 11.057], [6.294, 8.225, 12.512], [5.571, 8.062, 8.766], [6.998, 0.151, 11.525], [8.57, 1.578, 10.042], [8.962, 6.721, 6.752], [4.237, 4.292, 11.81], [8.94, 5.704, 8.031], [10.147, 10.12, 5.716], [2.81, 4.535, 11.143], [7.987, 1.631, 8.547], [7.657, 6.452, 5.781], [0.04, 3.918, 9.189], [5.44, 9.821, 7.678], [5.764, 9.775, 6.071], [8.961, 4.293, 8.828], [3.893, 8.943, 11.792], [7.115, 9.045, 11.422], [0.912, 1.401, 9.174], [3.611, 1.467, 6.153], [2.461, 5.691, 5.64], [4.954, 5.111, 13.06], [8.666, 0.412, 7.75], [8.141, 1.341, 11.611], [1.766, 6.825, 7.886], [0.966, 10.301, 9.316], [6.324, 6.992, 7.825], [9.046, 4.921, 12.528], [-0.119, 2.3, 15.62], [6.371, 1.542, 8.62], [6.106, 6.777, 6.22], [9.243, 0.844, 12.62], [8.414, 3.063, 7.898], [5.112, 5.533, 5.817], [2.246, 9.654, 10.02], [1.471, 6.856, 6.278], [6.484, 8.592, 9.922], [10.197, 9.579, 9.995], [4.819, 0.511, 5.476], [0.195, 7.146, 11.277], [8.879, 8.308, 7.157], [8.019, 4.506, 10.158], [3.632, 4.993, 7.863], [3.628, 3.132, 5.83], [4.333, 6.646, 13.031], [0.376, 2.47, 11.506], [10.175, 8.714, 11.38], [8.589, 8.478, 11.59], [1.202, 9.896, 6.223], [1.726, 8.403, 5.743], [7.73, 4.325, 11.784], [1.096, 9.805, 7.827], [4.09, 7.516, 8.906], [7.354, 10.024, 5.744], [7.462, 2.751, 12.076], [2.404, 3.345, 10.135], [0.88, 2.772, 10.039], [10.402, 6.494, 6.01], [2.933, 9.536, 22.641], [8.19, 9.532, 22.653], [4.08, 0.784, 23.075], [1.683, 9.475, 18.896], [0.885, 2.356, 14.333], [-0.846, 2.532, 21.256], [0.365, 9.322, 17.328], [4.406, 6.035, 21.256], [4.076, 4.286, 23.07], [5.96, 4.263, 19.432], [2.929, 6.033, 22.64], [6.936, 2.532, 21.07], [4.716, 1.074, 17.793], [0.271, 0.784, 21.538], [6.332, 2.294, 17.393], [0.796, 0.993, 12.85], [8.436, 4.525, 19.007], [1.779, 6.159, 18.939], [-0.843, 9.533, 21.258], [6.931, 6.035, 21.069], [0.611, 0.734, 19.287], [8.174, 0.662, 19.088], [0.672, 4.379, 19.36], [0.266, 7.782, 21.534], [7.488, 2.678, 19.032], [1.453, 2.615, 18.511], [8.186, 7.752, 19.268], [1.64, 0.788, 23.014], [-0.994, 7.774, 17.814], [-1.167, 7.778, 23.068], [4.451, 7.545, 17.74], [4.076, 7.784, 23.071], [5.687, 7.736, 19.43], [3.211, 8.038, 16.169], [6.894, 0.784, 23.031], [7.038, 5.99, 18.922], [2.93, 2.533, 22.643], [5.467, 9.485, 17.461], [1.679, 6.03, 21.051], [8.312, 9.38, 17.266], [0.267, 4.282, 21.536], [1.685, 9.544, 21.053], [1.307, 3.938, 16.979], [4.411, 9.536, 21.261], [-0.897, 0.52, 17.615], [4.437, 0.955, 15.714], [1.636, 4.285, 23.009], [8.188, 2.529, 22.653], [-0.849, 6.03, 21.253], [0.411, 7.83, 19.422], [6.891, 7.784, 23.026], [5.521, 4.284, 21.552], [-1.167, 4.28, 23.07], [4.641, 9.137, 14.296], [1.683, 2.531, 21.052], [9.275, 1.069, 15.619], [1.637, 7.786, 23.003], [5.651, 0.664, 19.478], [6.954, 9.48, 18.908], [5.861, 6.216, 17.273], [8.185, 6.03, 22.652], [0.51, 6.378, 17.376], [6.89, 4.283, 23.026], [6.94, 9.541, 21.07], [-0.648, 4.591, 17.44], [-1.163, 0.781, 23.073], [2.952, 7.929, 19.106], [5.525, 0.785, 21.555], [3.387, 2.452, 18.297], [4.41, 2.534, 21.262], [5.52, 7.785, 21.553], [1.94, 10.351, 14.559], [3.35, 9.868, 15.583], [0.368, 6.712, 14.161], [0.482, 9.433, 12.537], [3.327, 5.79, 17.856], [2.958, 10.329, 17.574], [0.202, 5.84, 12.64], [8.49, 6.173, 17.087], [0.828, 1.555, 16.804], [-1.087, 2.566, 18.06], [1.758, 4.813, 12.353], [6.942, 5.189, 15.489], [6.944, 1.006, 15.421], [4.745, 4.189, 17.521], [0.242, 8.916, 14.906], [2.382, 5.828, 15.726], [3.006, 2.734, 15.16]]}, "run_times": ["melt and quench of 2 cells with the learned potential PET-MAD, 64 runs (160 atoms): 1,994 to 6,026 s each on 4 vCPUs (AMD EPYC, Intel Xeon).", "r²SCAN relaxation, 127 runs (160 atoms): 106 to 1,113 s each on 16 vCPUs (AMD EPYC, Intel Xeon).", "HSE06 single point, 4 runs (160 atoms): 590 to 739 s each on 16 vCPUs (AMD EPYC, Intel Xeon)."]}